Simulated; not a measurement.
{"fragment": "RuO(chd)", "formula": "RuC6H8O", "abbreviations": {"chd": "1,3-cyclohexadiene, C6H8"}, "face": "Ru(10-11)", "about": "Part of a network of reactions for the thermal atomic layer deposition of Ru on itself. The slab was cut from the crystal at rev-vdW-DF2's lattice (a = 2.711, c = 4.276 Å), and is 6.5 Å thick, with its lowest 50% of atoms held. In rev-vdW-DF2 its surface energy is 10% above that of the lowest face that was tried, (0001). In rev-vdW-DF2's tests of this slab with Cl, CO and an adatom, a finer k-mesh than the energies' moved an energy of adsorption by up to 0.02 eV (1.0%), a wider cell (where the site was the same) by 0.008 eV (0.4%), and more held layers by 0.09 eV (4.8%), where the percentages are of those energies' mean size.", "method": "Plane-wave PAW DFT. rev-vdW-DF2 made the structures and vibrations, from starts that learned potentials proposed, and r²SCAN+rVV10, optB88-vdW and RPBE are single points on those structures. optB88-vdW is close kin to rev-vdW-DF2, so their agreement shows little, and RPBE has no dispersion, so it binds large fragments too weakly. A star marks what is adsorbed. Each fragment is alone in its cell on a clean face, where a film that grows is crowded and rough. Energies are electronic, with no zero-point energy unless they say so. The slab is Ru56, with its lowest 28 atoms held, in a cell of 0.93 nm² by 25 Å, with a dipole correction. Its k-mesh is 2×2 shifted for structures and 3×3 for energies, which are extrapolated from a Gaussian smearing of 0.2 eV. Each energy had a search for lower electronic states. rev-vdW-DF2's also tested for a magnet, and the other methods have spin only where it found one. Free molecules and solids were relaxed in rev-vdW-DF2 too, in cells and meshes of their own, and each method has one cutoff for them and the slab. Atoms count as bonded within 1.22 times the sum of their covalent radii plus 0.1 Å, and hollows of different stacking aren't told apart. Wavenumbers are with the slab held still, so by the reduced mass the stretch of a bond to one of its atoms is too low, by up to about half where that atom is much the lighter.", "search": "The learned potential PET-MAD relaxed 112 starts, which were made by docking it at random sites. It then tried 96 changes to the lowest. Another learned potential relaxed 144 more starts. DFT relaxed 6 of the proposed structures. Its state came from none of those searches' starts, but from a second search or a saddle's descent.", "known_errors": ["Against 9 binding energies of H, O and small molecules on Ru, Rh and Ir, derived from measurements, the mean absolute error was 0.33 eV (29% of the mean size) in rev-vdW-DF2, 0.49 (43%) in r²SCAN+rVV10, 0.33 (29%) in optB88-vdW and 0.29 (25%) in RPBE. In rev-vdW-DF2, all of them were too strong. RPBE's error is mostly that of NH₃ and two alkanes, which it binds too weakly or not at all. In rev-vdW-DF2, 7 differences between them of over 0.2 eV (0.61 on average) were 25% off, and 100% had the right sign. So rev-vdW-DF2 missed our pass mark (0.2 eV and 25%, with differences under 50% off and 85% right in sign). Trends between faces are barely tested. No measured case had a halogen, a precursor or a large ligand, or was on Mo or a compound.", "In all 26 whole reactions that were checked against tabulated enthalpies (of metal halides, carbonyls and RuO₄), all four methods put the way from the gaseous precursor to the film too far uphill, by a mean 1.6 to 1.9 eV a molecule (47% to 57% of the mean size). Their spread doesn't show this error, and how it's shared among the steps is unknown.", "A random 75 early fragments were searched again, about three times as hard and from another seed. In rev-vdW-DF2 that found a state over 0.1 eV lower (3% of a mean formation energy) in 6 of them, by at most 0.8 eV. The larger ones among them had had about 50 to 65 starts on PET-MAD, where later ones have 112."], "first_starts_that_became_something_else_on_PET-MAD": {"Ru(chd)* + O*": 3, "RuO(cyclo[CCHCH2CH2CHCH])* + H*": 2, "RuHO(cyclo[CCH2CH2CHCHCH])*": 1, "RuO(cyclo[CCCH2CH2CHCH])* + 2 H*": 1}, "formation_energy_eV": {"reaction": "Ru(solid) + 6 CH4(g) + H2O(g) → RuO(chd)* + 9 H2(g)", "rev-vdW-DF2": 4.41, "r²SCAN+rVV10": 4.83, "optB88-vdW": 4.36, "RPBE": 6.94, "range": "2.58 eV, 50% of their mean size (0.47 eV without RPBE)", "signs": "agree"}, "in_rev-vdW-DF2": {"bonded": "Ru to 4 Ru; C to 1 Ru (×2); O to 2 Ru", "bonds_to_the_slab_Å": {"Ru1–Ru(s)": [2.42, 2.52, 2.75, 2.78], "C2–Ru(s)": [2.19], "C14–Ru(s)": [2.15], "O16–Ru(s)": [2.03, 2.07]}, "own_bonds_Å": {"Ru1–C4": 2.26, "C2–C4": 1.47, "Ru1–C6": 2.13, "C4–C6": 1.43, "C6–C8": 1.51, "C8–C11": 1.53, "C2–C14": 1.45, "C11–C14": 1.52, "Ru1–O16": 1.94}, "bader_charge_e": -0.78, "bader_charges_e": {"Ru1": 0.43, "C2": -0.16, "C4": -0.12, "C6": -0.14, "C8": 0.06, "C11": 0.05, "C14": -0.13, "O16": -0.88}, "work_function_eV": {"clean": 5.2, "with_it": 4.06}, "d_band_centre_of_the_bonded_atoms_when_clean_eV": -1.38, "largest_move_of_a_slab_atom_Å": 0.14, "wavenumbers_cm-1": "54 59 105 123 153 162 194 211 312 321 371 387 401 496 512 515 536 685 773 781 821 858 865 878 927 956 1000 1045 1096 1109 1149 1209 1241 1261 1313 1328 1336 1361 1396 1422 2561 2736 2880 2925 2964 2965 2973 3048", "poses_and_their_eV_above_it_on_the_structures_mesh": [["Ru to 4 Ru; C to 1 Ru (×2); O to 2 Ru", 0.0], ["Ru to 4 Ru; C to 1 Ru; O to 2 Ru", 0.22], ["Ru to 4 Ru; C to 1 Ru; O to 2 Ru", 0.23], ["Ru to 4 Ru; O to 3 Ru", 0.28], ["Ru to 4 Ru; O to 2 Ru", 0.39], ["Ru to 4 Ru; O to 3 Ru", 0.42]], "structure_Å": "Ru1 0.00 0.00 1.60; C2 3.01 -1.16 2.02; H3 3.54 -2.15 2.07; C4 1.66 -1.15 2.61; H5 1.22 -2.13 2.81; C6 1.23 0.00 3.34; H7 0.44 -0.18 4.09; C8 2.21 1.07 3.74; H9 2.63 0.76 4.72; H10 1.70 2.03 3.91; C11 3.39 1.28 2.77; H12 4.24 1.75 3.30; H13 3.06 2.06 2.03; C14 3.87 0.01 2.07; H15 4.95 -0.19 2.16; O16 -1.94 -0.01 1.62; Ru(s) 0.79 -1.51 -0.26; Ru(s) 0.82 1.34 -0.24; Ru(s) -1.89 1.35 0.12; Ru(s) -1.88 -1.44 0.14; Ru(s) 3.04 -0.14 0.09"}, "run_times": ["a search for a fragment's poses with the learned potential PET-MAD (72 atoms): 506 s on 16 vCPUs (Intel Xeon).", "relaxations with a learned potential, and not DFT (72 atoms): 30 s on one shared H100.", "rev-vdW-DF2 relaxation of a slab, 7 runs (56 to 72 atoms): 27 to 552 s each on 16 vCPUs (AMD EPYC, Intel Xeon).", "rev-vdW-DF2 single point on a slab, with a search for lower electronic states, 3 runs (56 to 72 atoms): 19 to 562 s each on 16 vCPUs (AMD EPYC, Intel Xeon).", "r²SCAN+rVV10 single point on a slab, with a search for lower electronic states, 2 runs (56 to 72 atoms): 107 to 765 s each on 16 vCPUs (AMD EPYC, Intel Xeon).", "optB88-vdW single point on a slab, with a search for lower electronic states, 2 runs (56 to 72 atoms): 45 to 68 s each on 16 vCPUs (AMD EPYC, Intel Xeon).", "RPBE single point on a slab, with a search for lower electronic states, 2 runs (56 to 72 atoms): 29 to 85 s each on 16 vCPUs (AMD EPYC, Intel Xeon).", "rev-vdW-DF2 force constants of an adsorbate by finite differences in the DFT code, 3 runs (72 atoms): 475 to 766 s each on 16 vCPUs (AMD EPYC)."]}